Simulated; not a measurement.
{"formula": "Ta6Rh5Pd", "space_group": "Immm", "property": "relaxed structure and formation energy", "method": {"name": "r²SCAN", "program": "dft", "known_error": "On alloys and other crystals with few anions or none in our tests, it missed measured formation enthalpies by 0.05 eV per atom and volumes by 1.5% on average. Its competing phases and elements may have used any of our builds. Put on one zero, their energies agreed within 0.13 meV per atom in nine of ten, but about one magnetic run in fifty ended in another state."}, "notes": ["A learned potential took the relaxation's first steps, and DFT finished it. No distortion of lower symmetry was looked for, except any that an order of spins or orbitals brings, so the crystal may be unstable against one.", "The values with spin–orbit coupling rest on a further run, with no atom moved. All the others leave it out.", "The hull is built from a list of measured and predicted phases of these elements, in the same method. Most of those were relaxed by a learned potential and then loosely by DFT, which in a few left the potential's cell as it was.", "In our tests the cohesive energies of 22 transition metals missed by 0.4 eV per atom on average, and a compound carries its elements' errors in proportion.", "The states at the Fermi level are averaged over about 0.1 eV.", "A label such as Ta1 counts that element's sites, in the structure's order.", "The formation energy is relative to bcc Ta, fcc Rh and fcc Pd (ferromagnetic in r²SCAN, unlike the real metal; the moments lower that metal by about 10 meV per Pd atom).", "Our list of phases has no other structure of this formula, so none was compared."], "structure": {"cell": {"a": 4.022, "b": 7.757, "c": 12.051}, "sites": [["Ta", "4g", 0, 0.245, 0], ["Ta", "8l", 0, 0.2527, 0.3323], ["Rh", "2b", 0, 0.5, 0.5], ["Rh", "4i", 0, 0, 0.1679], ["Rh", "4j", 0.5, 0, 0.3356], ["Pd", "2c", 0.5, 0.5, 0]], "relaxed_in": "r²SCAN", "before_relaxation": {"source": "a calculated one from the Alexandria database", "space_group": "Immm", "cell": {"a": 4.023, "b": 7.816, "c": 12.225}, "sites": [["Ta", "4g", 0, 0.245, 0], ["Ta", "8l", 0, 0.2523, 0.3325], ["Rh", "2b", 0, 0.5, 0.5], ["Rh", "4i", 0, 0, 0.1677], ["Rh", "4j", 0.5, 0, 0.3353], ["Pd", "2c", 0.5, 0.5, 0]]}}, "values": {"formation_energy_eV_per_atom": -0.468, "energy_above_hull_meV_per_atom": 35, "cohesive_energy_eV_per_atom": 7.05, "band_gap_eV": 0.0, "states_at_fermi_level_per_eV_per_atom": 0.69, "unenhanced_sommerfeld_coefficient_mJ_per_K2_per_mol_of_atoms": 1.62, "density_g_per_cm3": 15.08, "volume_Å3_per_atom": 15.66, "magnetic_order": "none", "formation_energy_with_spin_orbit_eV_per_atom": -0.47, "band_gap_with_spin_orbit_eV": 0.0, "states_at_fermi_level_with_spin_orbit_per_eV_per_atom": 0.68, "dimensions_of_bonding": 3, "is_polar": false, "nearest_neighbours_Å": {"Ta–Rh": 2.77, "Ta–Pd": 2.82}, "neighbours": {"Ta1": "6 Rh (2 at 2.77, 2 at 2.78 and 2 at 2.80 Å), 2 Pd at 2.82 Å and 4 Ta at 2.85 Å [cuboctahedron]", "Ta2": "7 Rh (2 at 2.78, 3 at 2.79 and 2 at 2.81 Å), 1 Pd at 2.82 Å and 4 Ta (2 at 2.82 and 2 at 2.85 Å) [cuboctahedron]", "Rh1": "8 Ta (4 at 2.77 and 4 at 2.79 Å) and 4 Rh at 2.85 Å [cuboctahedron]", "Rh2": "8 Ta (6 at 2.78 and 2 at 2.79 Å) and 4 Rh at 2.85 Å [cuboctahedron]", "Rh3": "8 Ta (2 at 2.79, 2 at 2.80 and 4 at 2.81 Å), 2 Pd at 2.82 Å and 2 Rh at 2.85 Å [cuboctahedron]", "Pd": "8 Ta at 2.82 Å and 4 Rh at 2.82 Å [cuboctahedron]"}, "lowest_mixture_of_other_formulas": [{"formula": "TaRh2", "space_group": "I4_1/amd", "share_of_atoms": 0.475, "formation_energy_eV_per_atom": -0.633, "structure_is_from": "our own calculations"}, {"formula": "Ta3Rh", "space_group": "Pm-3n", "share_of_atoms": 0.4, "formation_energy_eV_per_atom": -0.364, "structure_is_by_analogy": true}, {"formula": "TaPd2", "space_group": "Immm", "share_of_atoms": 0.125, "formation_energy_eV_per_atom": -0.456, "structure_is_from": "the Materials Project"}], "energy_above_that_mixture_meV_per_atom": 35}, "notes_on_the_results": {"notes": ["No lower state came from starting with parallel or opposed spins."]}, "run_times": {"relaxation_and_ground_state": ["The learned potential PET-MAD, first guess at the structure, which DFT may not use (12 atoms): 19 s on 4 vCPUs (AMD EPYC).", "r²SCAN single point, 9 runs (12 atoms): from 12 s (192 k-points, light settings) to 31 s (189 k-points, spin-polarised, light settings) on 4 vCPUs (AMD EPYC), summing to 3.3 min.", "r²SCAN single point, 3 runs: from 15 s (12 atoms, 540 k-points) to 22 s (24 atoms, 96 k-points, spin-polarised, light settings) on 16 vCPUs (AMD EPYC), summing to 56 s.", "r²SCAN relaxation, 2 runs (12 atoms): 11 s (189 k-points, 5 steps) and 22 s (540 k-points, 4 steps) on 16 vCPUs (AMD EPYC).", "r²SCAN single point with band energies (12 atoms, 288 k-points, bands at 193 k-points): 21 s on 16 vCPUs (AMD EPYC).", "r²SCAN single point with density of states (12 atoms, 128 k-points, 1,024-point k-mesh for the density of states): 16 s on 16 vCPUs (AMD EPYC).", "r²SCAN+SOC single point with density of states (12 atoms, 128 k-points, 1,024-point k-mesh for the density of states): 50 s on 16 vCPUs (AMD EPYC).", "Together these used 61 vCPU-minutes."]}}